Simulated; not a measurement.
{"formula": "NbNiIrAl", "space_group": "I-4m2", "property": "optical response and colour of a metal", "method": {"name": "r²SCAN", "program": "dft", "known_error": "In our tests on 21 metals, its reflectance near 633 nm missed the measured one by 4 percentage points in the median, but by 19 to 28 in copper, TiN and AuAl₂, and in an earlier test by 38 in VN."}, "notes": ["The spectrum is that of independent particles, without local fields or spin–orbit coupling. The free electrons' damping isn't calculated, but taken as 0.1 eV. The transitions between bands are smeared by 0.1 eV, and their lifetimes, which would smooth peaks and dips, are left out.", "A reflectance is a flat surface's at normal incidence, and the colour is that of its mirror reflection in daylight. They and ε are means over polarisations. The film is free-standing and has that mean ε, and the sunlight is AM1.5G. The sphere is far smaller than the wavelength, and a value for a range is a mean over photon energy. The dip is the lowest clear local minimum from 390 to 750 nm, and its place is only rough.", "These are the figures of the magnetic order that is given, and can change much with that order. The plasma energy and colour can be far off if the moments are false.", "The lowest plasmon is taken as the first energy at which ε₁ rises through zero with an ε₂ under 2, or under 5 if that zero is sharp. The strongest peak of energy loss can lie far higher. Over 8 eV ε₁ often grazes zero, so the plasmon can be many eV wide, and another zero could have counted. Its energy hasn't been tested against measurement.", "The remaining notes are on the crystal's structure and ground state.", "r²SCAN can give a metal moments that are too large, or that the real one lacks, and can choose the wrong order."], "structure": {"cell": {"a": 4.077, "c": 6.885}, "sites": [["Nb", "2a", 0, 0, 0], ["Ni", "2c", 0, 0.5, 0.25], ["Ir", "2d", 0, 0.5, 0.75], ["Al", "2b", 0, 0, 0.5]], "relaxed_in": "r²SCAN", "starting_structure": "a calculated one from the Alexandria database"}, "values": {"unscreened_plasma_energy_of_free_electrons_eV": 1.52, "least_unscreened_plasma_energy_over_polarisations_eV": 1.25, "polarisation_of_plasmon_and_onset": "along c", "lowest_plasmon_eV": 20.76, "interband_onset_eV": null, "reflectance_percent": {"450 nm": 50, "550 nm": 54, "633 nm": 59, "650 nm": 60}, "permittivity_at_633_nm": {"ε1": 5.2, "ε2": 31}, "dip_in_reflectance": {"wavelength_nm": 410, "reflectance_percent": 48}, "interband_ε2": {"0.5 eV": 16, "0.75 eV": 18, "1 eV": 26, "1.25 eV": 33, "1.5 eV": 32, "2 eV": 29, "3 eV": 18, "5 eV": 11}, "colour_CIELAB": {"L*": 79, "a*": 1, "b*": 4, "C*": 5}, "sunlight_absorbed_by_an_opaque_piece_percent": 45, "daylight_through_a_10_nm_film_percent": 18, "width_of_hyperbolic_range_eV": 0.0, "absorption_of_a_small_sphere_in_water_um2_per_um3": {"400 to 700 nm": 9.8, "700 to 1350 nm": 2.4}, "mean_interband_ε2_from_800_to_2500_nm": 26}, "ground_state": {"method": "r²SCAN", "program": "dft", "energy_above_hull_meV_per_atom": 56, "magnetic_order": "ferromagnetic"}, "notes_on_the_results": {"notes": ["The free electrons' plasma energy is 1.52 eV (1.3 across c and 1.9 along c). The plasmon is given for light polarised along c, where the crystal conducts best. That polarisation's ε₁ first rises through zero at 0.23 eV, but with an ε₂ of 50 that is too damped to count as a plasmon. The lowest zero that is sharp, or has little loss, is the plasmon at 20.76 eV.", "Up to 8 eV, the mean ε₂ of the transitions between bands has local peaks of 37 at 1.8 eV and 23 at 3.5 eV. For light polarised along c, the ε₂ of the transitions between bands is already over 1 at 0.3 eV, the lowest energy that is looked at, so no onset is given. A clear window, in which it stays under 1 just above the plasmon, is looked for only where the plasmon lies under 5 eV.", "At 633 nm, by axis, ε is 11 + 30i across c and −5.5 + 33i along c. Depending on the polarisation, it reflects 56% across c and 64% along c, a contrast of 9 points by the unrounded values.", "The absorption of a small sphere of it in water has no strong, clear peak between 0.5 and 5 eV, but rises to 49 μm² per μm³ by 5 eV. The sphere's plasmon needs ε₁ near −3.5 and a small ε₂.", "From 3.59 eV to 4.00 eV, ε₁ is negative for one polarisation and positive for another, and that is the widest of several such stretches. But to count as hyperbolic it has to be larger in size than ε₂ in both, and no such range is 0.05 eV wide. Within that stretch it comes nearest at 3.65 eV, where ε is 1.4 + 20i across c and −2.3 + 28i along c."]}, "run_times": {"this_property": ["r²SCAN single point with independent-particle optics (4 atoms, 3,888 k-points, 972-point k-mesh for the optics, 61 bands, k·p interpolation between the k-points, spin-polarised): 1.9 min on 4 vCPUs (Intel Xeon)."]}}